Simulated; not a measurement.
{"molecule": "Ru(MeCp)(NH2)", "what": "The cross section and rate for the ionisation of amido(methylcyclopentadienyl)ruthenium by electrons, with its polarisability, in the gas", "formula": "C6H9NRu", "ligands": {"MeCp": "methylcyclopentadienyl", "NH2": "amido"}, "about": "Each species is calculated as one molecule in vacuum, in its lowest form found. Molecules are chosen to fill series, and some have never been made.", "series": ["The ions of Ru(NH2)X, in the gas", "The ions of Ru(MeCp)X, in the gas", "The ions of Ru(MeCp)₂₋ₙ(NH2)ₙ, in the gas"], "method": {"structure": "The lowest form found of the neutral, a singlet, from starts that the learned potential OrbMol-v2 proposed. It was relaxed in ωB97X-D3(BJ), in PySCF.", "cross_section": "The binary-encounter-Bethe (BEB) model of Kim and Rudd (Phys. Rev. A 50, 3954), a formula with no fitted constant, on the binding and kinetic energies of Hartree–Fock orbitals from PySCF 2.15.1. Those are in def2-TZVP. The level with the largest share (77%) of the orbital that ωB97X-D3(BJ)'s ion lacks is moved to ωB97M-V's vertical ionisation energy, as is any that lies above that, and the others keep Hartree–Fock's energies, which are often too deep. The rates depend strongly on those levels, so they're rougher than the peak. It's the total over all the ions that a collision gives, but leaves out excitation followed by autoionisation. Orbitals of like energies are listed together. Atoms beyond Ne have that basis uncontracted, and SBKJC core potentials, after Huo and Kim (Chem. Phys. Lett. 319, 576). Ionisation from those cores is left out.", "on_G₀W₀'s_levels": "The same sum, on ωB97X-D3(BJ)'s orbitals in that basis, with their binding energies from PySCF's G₀W₀ (density-fitted, by analytic continuation), and with no level moved. Each estimates a band of the photoelectron spectrum, without spin–orbit coupling, though beyond about 20 eV a real band often breaks up into satellites. Levels that DFT puts deeper than 40 eV only keep DFT's energies, and are marked so. A level's make-up is Löwdin's, in the free atoms' orbitals.", "dipole_and_polarisability": "ωB97M-V without its VV10 term, in PySCF, with all electrons in x2c-TZVPPall and diffuse functions. The polarisability is the electronic part alone, from the dipole in small static fields."}, "checks_against_measurements": ["On 1 measured peak cross section of a transition metal's compound, BEB on Hartree–Fock's levels is off by 0.30 Å² (2.0%), but that is too few to judge. BEB on G₀W₀'s levels is off by 9.7%.", "The rates, and the cross sections away from the peak, aren't checked.", "On 23 measured first photoelectron bands of transition metals' compounds (mostly closed shells), G₀W₀ is off by a mean of 0.25 eV (2.6%) and at most 0.7 eV, which passes the limit of 5% that was set beforehand. Their deeper levels aren't checked.", "On 16 measured polarisabilities (of hydrides, halides, three metallocenes and OsO4), ωB97M-V is off by a mean of 0.31 Å³ (3.6%), which passes the limit of 6% that was set beforehand, as do its trends. It had no case like this one, so this counts as unchecked."], "vertical_ionisation_energy_eV": {"ωB97M-V": 7.0, "PBE0-D3(BJ)": 6.89, "r²SCAN-D4": 6.82, "B2GP-PLYP-D3(BJ)": 7.01, "CCSD(T)": 7.08}, "Hartree–Fock_orbitals_[binding_eV,kinetic_eV,electrons]": [[8.5, 48.3, 2, "moved to the ionisation energy"], [8.9, 46.0, 2], [9.6, 60.4, 2], [10.1, 48.4, 2], [10.2, 55.5, 2], [10.7, 41.0, 2], [13.2, 36.1, 2], [13.7, 35.1, 2], [14.4, 38.2, 4], [15.3, 34.9, 4], [15.7, 27.4, 4], [16.6, 35.4, 2], [18.8, 32.0, 2], [20.0, 33.3, 2], [20.4, 35.1, 2], [24.7, 39.1, 2], [26.4, 41.4, 2], [27.8, 38.5, 2], [28.9, 50.3, 2], [31.9, 39.3, 2], [59.3, 59.6, 6], [86.6, 37.2, 2], [305.8, 435.9, 12], [421.7, 601.9, 2]], "BEB_cross_section_Å²": {"8 eV": 0.231, "10 eV": 0.884, "12 eV": 2.24, "15 eV": 4.44, "20 eV": 8.9, "30 eV": 15.4, "50 eV": 20.8, "70 eV": 22.0, "100 eV": 21.5, "200 eV": 17.3, "500 eV": 10.2, "1000 eV": 6.21}, "its_peak": {"eV": 75, "Å²": 22.1}, "BEB_rate_coefficient_for_Maxwellian_electrons_m³_per_s": {"kT = 2 eV": {"value": 1.2e-15, "with_the_methods'_highest_and_lowest_ionisation_energies": [1.2e-15, 1.3e-15]}, "kT = 3 eV": {"value": 7.1e-15, "with_the_methods'_highest_and_lowest_ionisation_energies": [7e-15, 7.4e-15]}, "kT = 5 eV": {"value": 3.6e-14, "with_the_methods'_highest_and_lowest_ionisation_energies": [3.6e-14, 3.7e-14]}, "kT = 10 eV": {"value": 1.6e-13, "with_the_methods'_highest_and_lowest_ionisation_energies": [1.6e-13, 1.7e-13]}}, "on_G₀W₀'s_levels": {"G₀W₀_levels_[binding_eV,kinetic_eV,electrons,make-up]": [[7.0, 55.8, 2, "64% Ru 4d"], [7.3, 56.8, 2, "68% Ru 4d"], [7.5, 62.1, 2, "85% Ru 4d"], [8.9, 43.0, 2, "46% N 2p, 28% C 2p"], [9.3, 42.2, 2, "64% C 2p, 24% Ru 4d"], [10.1, 42.1, 2, "46% C 2p, 29% Ru 4d"], [12.0, 39.4, 2, "50% C 2p, 28% N 2p"], [12.6, 35.7, 2, "70% C 2p, 26% H 1s"], [13.1, 37.2, 4, "71% C 2p"], [13.7, 38.7, 2, "51% C 2p"], [14.0, 34.8, 2, "65% C 2p, 26% H 1s"], [14.6, 26.5, 2, "71% C 2p, 21% H 1s"], [14.6, 29.3, 2, "62% C 2p, 32% H 1s"], [15.4, 35.9, 2, "62% N 2p, 31% H 1s"], [16.9, 33.4, 2, "57% C 2p, 21% H 1s"], [17.9, 34.4, 4, "50% C 2p, 22% H 1s"], [21.5, 40.1, 2, "45% C 2s, 29% C 2p"], [22.6, 42.3, 2, "54% C 2s, 29% C 2p"], [23.9, 39.3, 2, "57% C 2s, 23% C 2p"], [25.0, 51.3, 2, "62% N 2s, 30% H 1s"], [26.9, 40.0, 2, "62% C 2s, 23% C 2p"], [51.8, 60.2, 4, "99% Ru 4p", "DFT's"], [52.9, 59.5, 2, "97% Ru 4p", "DFT's"], [75.6, 37.4, 2, "95% Ru 4s", "DFT's"], [279.8, 435.5, 12, "99% C 1s", "DFT's"], [391.0, 601.4, 2, "100% N 1s", "DFT's"]], "BEB_cross_section_Å²": {"8 eV": 0.407, "10 eV": 1.79, "12 eV": 3.56, "15 eV": 6.64, "20 eV": 12.1, "30 eV": 19.5, "50 eV": 25.2, "70 eV": 26.2, "100 eV": 25.3, "200 eV": 20.0, "500 eV": 11.7, "1000 eV": 7.08}, "its_peak": {"eV": 70, "Å²": 26.2}, "BEB_rate_coefficient_for_Maxwellian_electrons_m³_per_s": {"kT = 2 eV": 2e-15, "kT = 3 eV": 1.1e-14, "kT = 5 eV": 5.1e-14, "kT = 10 eV": 2.1e-13}, "agreement": "Its first level, at 7.02 eV, is within 1% of ωB97M-V's vertical ionisation energy without its spin–orbit shift. Its peak is 19% above that on Hartree–Fock's levels, and its rate at kT = 3 eV is 53% above theirs."}, "in_ωB97M-V": {"dipole_moment_D": 0.07, "mean_polarisability_Å³": 16.2}, "atoms_in_ωB97X-D3(BJ)_Å": "Ru 0.000 0.000 0.000; C -0.103 -2.001 0.619; C 0.056 -1.900 -0.815; C -0.874 -2.440 -1.859; C 1.327 -1.249 -1.044; C 1.933 -0.977 0.224; C 1.055 -1.437 1.245; H -0.955 -2.446 1.134; H -0.619 -3.482 -2.113; H -1.913 -2.419 -1.500; H -0.815 -1.839 -2.779; H 1.758 -1.021 -2.019; H 2.885 -0.470 0.380; H 1.219 -1.345 2.319; N -1.443 1.006 -0.735; H -2.163 0.783 -1.409; H -1.569 1.968 -0.428", "run_times": ["ωB97X-D3(BJ) relaxations of a neutral species, with its vibrations, and its single points in four functionals and with spin–orbit coupling, and its ions at that structure, its Hartree–Fock orbitals and its dipole in small fields, in PySCF (17 atoms): 1,156 s on 8 vCPUs (AMD EPYC).", "ωB97X-D3(BJ) single points of a neutral and its cation, with the neutral's Hartree–Fock orbitals and G0W0 levels, in PySCF (17 atoms): 146 s on 8 vCPUs (AMD EPYC)."]}